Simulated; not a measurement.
{"formula": "Te", "space_group": "P6_3mc", "property": "relaxed structure and formation energy", "method": {"name": "r²SCAN+rVV10", "program": "dft", "known_error": "On layered crystals in our tests, it missed measured formation enthalpies by 0.08 eV per atom and volumes by 1.9% on average. Its competing phases and elements may have used any of our builds. Put on one zero, their energies agreed within 0.13 meV per atom in nine of ten, but about one magnetic run in fifty ended in another state."}, "notes": ["A learned potential took the relaxation's first steps, and DFT finished it. No distortion of lower symmetry was looked for, except any that an order of spins or orbitals brings, so the crystal may be unstable against one.", "The values with spin–orbit coupling rest on a further run, with no atom moved. All the others leave it out.", "The hull is built from a list of measured and predicted phases of these elements, in the same method. Most of those were relaxed by a learned potential and then loosely by DFT, which in a few left the potential's cell as it was.", "A label such as Te1 counts that element's sites, in the structure's order.", "The formation energy is relative to trigonal Te.", "Its two gaps alone don't show whether spin–orbit coupling has inverted the bands."], "caution": "Some of these results are doubtful; see the notes after them.", "values": {"formation_energy_eV_per_atom": 0.08, "energy_above_hull_meV_per_atom": 82, "cohesive_energy_eV_per_atom": 2.42, "band_gap_eV": 0.25, "gap_is_direct": true, "least_direct_gap_eV": 0.25, "density_g_per_cm3": 6.31, "volume_Å3_per_atom": 33.59, "magnetic_order": "none", "formation_energy_with_spin_orbit_eV_per_atom": 0.085, "band_gap_with_spin_orbit_eV": 0.17, "least_direct_gap_with_spin_orbit_eV": 0.22, "dimensions_of_bonding": 2, "is_polar": true, "nearest_neighbours_Å": {"Te–Te": 3.04}, "neighbours": {"Te1": "3 Te at 3.04 Å", "Te2": "6 Te at 3.04 Å", "Te3": "3 Te at 3.04 Å"}}, "measured": ["Measured on Te (hexagonal, P3121): band gap 0.33 eV.", "Measured on Te (P3221): band gap 0.33 eV.", "Measured on Te (helical chains): band gap 0.33 eV.", "Measured on Te (P3121): band gap 0.34 eV (300 K).", "Measured on Te (P3121): band gap 0.32 eV (298 K).", "Measured on Te (P3121): cohesive energy 47 kcal/mol.", "Measured on Te (P3121): cohesive energy 197 kJ/mol (atomisation energy).", "Measured on Te (hcp): density 6.24 g/cm³.", "Measured on Te (rhombic): density 6.24 g/cm³ (293 K).", "Measured on Te (hexagonal-rhombohedral, P3121): density 6.24 g/cm³ (293 K).", "Measured on Te (amorphous): formation enthalpy 2.7 kcal/mol, or 0.117 eV/atom (298 K, relative to crystalline Te).", "Measured on Te (amorphous): formation enthalpy 2.7 kcal/mol (298 K).", "Measured on Te (amorphous): formation enthalpy 2.7 kcal/mol, or 0.117 eV/atom (298 K).", "Measured on Te (P3121): volume 34.00 Å³/atom (diffraction).", "Measured on Te (P3221): volume 33.77 Å³/atom (diffraction)."], "structure": {"cell": {"a": 4.197, "c": 13.209}, "sites": [["Te", "2a", 0, 0, 0], ["Te", "2b", "1/3", "2/3", 0.1393], ["Te", "2b", "1/3", "2/3", 0.7782]], "relaxed_in": "r²SCAN+rVV10", "before_relaxation": {"source": "a calculated one from the Open Quantum Materials Database", "space_group": "P6_3mc", "cell": {"a": 4.255, "c": 13.006}, "sites": [["Te", "2a", 0, 0, 0], ["Te", "2b", "1/3", "2/3", 0.1426], ["Te", "2b", "1/3", "2/3", 0.7841]]}}, "notes_on_the_results": {"notes": ["With a gap as narrow as this crystal's, r²SCAN+rVV10 can put the wrong valley lowest, as it does in Ge.", "The strongest bonds, judged by their lengths, form layers, and the shortest contact between those is Te–Te at 3.80 Å.", "The crystal lies 82 meV per atom above another structure of this formula, a measured one (COD 9008580) in space group P3_221, whose strongest bonds, judged by their lengths, form chains. That structure has a formation energy of −0.002 eV per atom and 34.4 Å³ per atom, and is listed with 3 atoms in its primitive cell. On its own mesh of k-points, that structure's gap is 0.7 eV in r²SCAN+rVV10 (a full calculation, which looks between those k-points, may find it up to 1 eV narrower, or closed).", "No moments survive from a start with parallel spins.", "The band gap is direct, at Γ.", "In r²SCAN+rVV10, a gap as narrow as this crystal's is often half the real one, or less."]}, "run_times": {"relaxation_and_ground_state": ["The learned potential PET-MAD, first guess at the structure, which DFT may not use (6 atoms): 14 s on 4 vCPUs (AMD EPYC).", "r²SCAN+rVV10 single point, 2 runs (6 atoms, 72 k-points): 7 s and 14 s (spin-polarised) on 4 vCPUs.", "r²SCAN+rVV10 relaxation, 2 runs (6 atoms): 21 s (147 k-points, 8 steps) and 25 s (243 k-points, 6 steps) on 4 vCPUs (Intel Xeon).", "r²SCAN+rVV10 single point with band energies, 3 runs (6 atoms, 192 k-points): from 16 s (bands at 78 k-points) to 16 s (bands at 13 k-points) on 4 vCPUs (Intel Xeon), summing to 48 s.", "r²SCAN+rVV10+SOC single point with band energies (6 atoms, 72 k-points, bands at 10 k-points): 22 s on 4 vCPUs (Intel Xeon).", "r²SCAN+rVV10+SOC single point with band energies (6 atoms, 72 k-points, with a search for the band edges over many further k-points): 10 s on 16 vCPUs (Intel Xeon).", "Together these used 13 vCPU-minutes."]}}